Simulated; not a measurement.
{"formula": "Li6CuB4O10", "space_group": "P-1", "property": "effective masses", "method": {"name": "r²SCAN without spin–orbit coupling or phonons, as the bare bands' conductivity masses, averaged over each edge's carriers at 300 K", "program": "The DFT code and BoltzTraP2 26.3.1", "known_error": "We have no test on magnets or on bands as narrow as its electrons' and holes', whose masses depend strongly on the functional, and whose real carriers often hop as small polarons."}, "notes": ["A carrier's mass is the harmonic mean over directions.", "The distance to the next band is the least at one k-point, among the states within 0.1 eV of the edge.", "A density-of-states mass is that of one band with both spins which would hold as many carriers.", "The moments are held in their order, which a real crystal may have lost at 300 K. Another order, even of nearly the same energy, can halve or double a heavy mass.", "Values are capped at 50 mₑ. A heavier mass is only rough, and the interpolation's noise can make it far too light.", "Coordinates of k are in the reciprocal axes of the conventional cell.", "The remaining notes are on the crystal's structure and ground state.", "r²SCAN can choose the wrong magnetic order, or give one to a crystal that really has none."], "caution": "Some of these results are doubtful; see the notes after them.", "structure": {"cell": {"a": 3.285, "b": 6.686, "c": 9.246, "alpha": 78.58, "beta": 90.11, "gamma": 86.31}, "sites": [["Li", "2i", 0.0285, 0.4798, 0.3555], ["Li", "2i", 0.4316, 0.7903, 0.531], ["Li", "2i", 0.4805, 0.6531, 0.1245], ["Cu", "1a", 0, 0, 0], ["B", "2i", 0.1275, 0.1483, 0.6852], ["B", "2i", 0.3769, 0.7771, 0.7886], ["O", "2i", 0.031, 0.2014, 0.816], ["O", "2i", 0.0561, 0.2806, 0.5546], ["O", "2i", 0.328, 0.959, 0.6761], ["O", "2i", 0.3225, 0.7851, 0.9311], ["O", "2i", 0.4707, 0.6066, 0.7326]], "relaxed_in": "r²SCAN", "starting_structure": "a calculated one from the Materials Project"}, "values": {"electron_mass_mₑ": 29, "electron_masses_by_direction_mₑ": {"at 7° from [1−1−1]": 18, "at 17° from [1−11]": 22, "at 21° from a": "over 50"}, "electron_density_of_states_mass_mₑ": 15, "effective_density_of_conduction_states_at_300_K_per_cm3": 1.4e+21, "conduction_bottom_at": "zone-boundary point k = (0, 0, 0.5)", "distance_to_the_next_conduction_band_of_its_spin_eV": 2.61, "distance_to_the_conduction_bottom_of_the_other_spin_eV": 2.59, "hole_mass_mₑ": 11, "hole_masses_by_direction_mₑ": {"at 15° from c": 5.2, "at 22° from [1−10]": 13, "at 25° from a": "over 50"}, "hole_density_of_states_mass_mₑ": 8.3, "effective_density_of_valence_states_at_300_K_per_cm3": 6e+20, "valence_top_at": "zone-boundary point k = (0, 0.5, 0)", "distance_to_the_next_valence_band_of_its_spin_eV": 0.8, "distance_to_the_valence_top_of_the_other_spin_eV": 0.36}, "ground_state": {"method": "r²SCAN", "program": "dft", "energy_above_hull_meV_per_atom": 11, "magnetic_order": "ferromagnetic", "kind_of_order_is_decided_in_this_method": false}, "notes_on_the_results": {"notes": ["Electrons, whose edge lies at the zone-boundary point k = (0, 0, 0.5): 17.8 mₑ at 7° from [1−1−1], 22.3 at 17° from [1−11] and 260 at 21° from a, with a harmonic mean of 28.6. Their density-of-states mass, that of one band with both spins which would hold as many carriers as all their valleys do, is 14.5 mₑ. At the edge's own wavevector, the next band of its spin lies 3.03 eV higher. Among the states within 0.1 eV of the edge, that vertical distance falls to about 2.61 eV. The other spin's edge lies about 2.59 eV higher.", "Holes, whose edge lies at the zone-boundary point k = (0, 0.5, 0): 5.19 mₑ at 15° from c, 13.4 at 22° from [1−10] and 140 at 25° from a, with a harmonic mean of 10.9. Their density-of-states mass, that of one band with both spins which would hold as many carriers as all their valleys do, is 8.27 mₑ. At the edge's own wavevector, the next band of its spin lies 0.95 eV lower. Among the states within 0.1 eV of the edge, that vertical distance falls to about 0.80 eV. The other spin's edge lies about 0.36 eV lower.", "The gap of these bands, 1.94 eV, is well under HSE06's, 4.30, but HSE06 can overstate the gaps of such compounds, so either may be the nearer.", "The remaining notes are on the crystal's structure and ground state.", "The magnetic order is undecided, since the lowest states are too close to rank with confidence.", "Without a U, the gap in r²SCAN of a compound with moments on an open d shell can be several times too narrow."]}, "run_times": {"this_property": ["r²SCAN single point with band energies, 5 runs (21 atoms, 240 k-points, spin-polarised): from 20 s (bands at 1 k-point) to 39 s (bands at 305 k-points) on 16 vCPUs, summing to 2.5 min.", "BoltzTraP2, band interpolation and Boltzmann transport (21 atoms, 3 bands, 398 irreducible k-points): 5 s on 4 vCPUs (AMD EPYC).", "Together these used 41 vCPU-minutes."]}}